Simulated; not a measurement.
{"formula": "Ti2CoRh", "space_group": "Fm-3m", "property": "magnetocrystalline anisotropy and orbital moments", "method": {"name": "r²SCAN with spin–orbit coupling, by second variation with a local stand-in for r²SCAN's exchange–correlation kernel in the spins' response", "program": "dft", "known_error": "We haven't tested its orbital moments against measurements."}, "notes": ["Orbital moments are means over a site's atoms, within atomic spheres, in second variation, and positive where parallel to the atom's spin.", "The finest k-mesh has 729 points, with 44 empty bands and a smearing of 0.1 eV.", "The remaining notes are on the crystal's structure and ground state.", "r²SCAN puts the magnetic metals Cr, Fe and Co too low in energy beside many of their compounds, so one that has been made can seem unstable, most of all where that element is among its competing phases.", "r²SCAN can give a metal moments that are too large, or that the real one lacks, and can choose the wrong order."], "values": {"anisotropy_constant_MJ_per_m3": null, "spin_magnetisation_T": 0.35, "orbital_moments_μB": {"spins along a": {"Co": 0.041, "Rh": 0.012}}}, "structure": {"cell": {"a": 6.095}, "sites": [["Ti", "8c", 0.25, 0.25, 0.25], ["Co", "4a", 0, 0, 0], ["Rh", "4b", 0.5, 0.5, 0.5]], "relaxed_in": "r²SCAN", "starting_structure": "a calculated one from the Alexandria database"}, "ground_state": {"method": "r²SCAN", "program": "dft", "energy_above_hull_meV_per_atom": 23, "magnetic_order": "ferromagnetic"}, "notes_on_the_results": {"notes": ["Spin–orbit coupling is added to the collinear state by second variation. In r²SCAN the spin moments within atomic spheres are Co 1.56, Rh 0.30 μB.", "The crystal and its order are cubic, so to second order in the coupling no direction is favoured. The fourth-order constant that is left isn't calculated. In a metal it is usually some hundredths of a MJ/m³, but can be much more where an atom has a large orbital moment."]}, "run_times": {"this_property": ["r²SCAN single point with force-theorem magnetic anisotropy (4 atoms, 9×9×9 k-mesh, spin-polarised): 38 s on 4 vCPUs (Intel Xeon)."]}}